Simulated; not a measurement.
{"formula": "LiCdP", "space_group": "F-43m", "property": "relaxed structure and ground state", "method": {"name": "BEEF-vdW", "program": "VASP 6.6.1", "in_general": "The crystal is relaxed with density functional theory in VASP, a plane-wave PAW code, using BEEF-vdW, a nonlocal van der Waals functional that was trained on molecules, solids and surfaces, with spin. DFT starts from a learned potential's guess (PET-MAD or PET-OMat) where that lies near the starting structure, and from the starting structure too where the guess goes far. A few collinear magnetic orders are tried wherever a moment survives, and the relaxation keeps the starting symmetry unless such an order lowers it. All this is at 0 K, for perfectly ordered crystals, without zero-point energy, spin–orbit coupling or a Hubbard U. VASP gives the energies, forces and stresses, and our own optimiser moves the atoms and the cell, with the stress corrected for the finite cutoff."}, "values": {"volume_Å3_per_atom": 19.43, "density_g_per_cm3": 4.28, "formation_energy_eV_per_atom": -0.466, "band_gap_eV": 0.66, "least_direct_gap_eV": 0.66, "magnetic_order": "none"}, "structure": {"cell": {"a": 6.155}, "sites": [["Li", "4a", 0, 0, 0], ["Cd", "4b", 0.5, 0.5, 0.5], ["P", "4c", 0.25, 0.25, 0.25]], "relaxed_in": "BEEF-vdW", "starting_structure": "a calculated one from the Open Quantum Materials Database", "before_relaxation": {"space_group": "F-43m", "cell": {"a": 6.094}, "sites": [["Li", "4a", 0, 0, 0], ["Cd", "4b", 0.5, 0.5, 0.5], ["P", "4c", 0.25, 0.25, 0.25]]}}, "notes_on_the_results": {"notes": ["Relaxed LiCdP: space group F-43m, 3 atoms in the primitive cell, 19.43 Å³ per atom, 4.28 g/cm³", "Neighbours: Li has 4 P at 2.67 Å and 6 Cd at 3.08 Å [LiP₄ tetrahedron]. Cd has 4 P at 2.67 Å and 6 Li at 3.08 Å [CdP₄ tetrahedron]. P has 4 Li at 2.67 Å and 4 Cd at 2.67 Å [PLi₄Cd₄ cube].", "Formation energy: −0.466 eV per atom, from bcc Li (space group Im-3m), hcp Cd (space group P6_3/mmc) and black P (space group Cmce; measured enthalpies usually start from red P or else from white P, which lies higher).", "Magnetism: no moments survive from a start with parallel spins.", "Band gap (BEEF-vdW): 0.66 eV, direct, at Γ."]}, "run_times": {"this_calculation": ["The learned potential PET-MAD, first guess at the structure, which DFT may not use (3 atoms): 7 s on 4 vCPUs (AMD EPYC).", "VASP, BEEF-vdW single point, 3 runs (3 atoms): from 13 s (5×5×5 k-mesh, spin-polarised, light settings) to 18 s (8×8×8 k-mesh) on 16 vCPUs, summing to 45 s.", "The learned potential PET-OMat, finite-difference Hessian to precondition DFT's relaxation (3 atoms): 9 s on 4 vCPUs (Intel Xeon).", "VASP, BEEF-vdW relaxation (3 atoms, 6×6×6 k-mesh, 3 steps): 34 s on 16 vCPUs (Intel Xeon).", "VASP, BEEF-vdW single point with band energies (3 atoms, 7×7×7 k-mesh, bands at 74 k-points): 23 s on 16 vCPUs (AMD EPYC).", "Together these used 28 vCPU-minutes."]}}